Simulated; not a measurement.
{"formula": "Li2NiRh2O6", "space_group": "C2/m", "property": "orbital make-up of the electronic states", "method": {"name": "r²SCAN+U (U = 2.4 eV on Ni), with Löwdin's projections of the states", "program": "our DFT code", "known_error": "In our tests on eleven compounds of Cr to Ni, VASP's U, which acts on other orbitals than our DFT code's, gave the d states 1 to 9 points more of the valence edge, in one made the lowest empty state another band's, and moved the d states' centre up by up to 0.4 eV and the anion's p down by up to 0.6 in the five where those were compared, while another choice of orbitals often changes a share by 10 to 60% of itself."}, "notes": ["Our DFT code projects the states on free atoms' orbitals, made orthogonal by Löwdin's method, and our own script averages over energy, so counts and shares are approximate.", "A shell's centre is the mean energy of the middle 80% of its filled states, over all its element's atoms, and its marks are the means around their 10% and 90% points. Its count includes its share of the bonds, so a formally empty shell has one too.", "What a shell has below the lowest energy that is counted, as in the 2s bands of N, O and F, is left out, so its count can be short.", "Energies are from the Fermi level, and states are counted down to −12 eV. A shell may have gaps between its marks, so its centre is a mean and needn't be a level. Weight in a distant band can pull a mark far out, and the centre too.", "The U lowers the filled states of the shell that it acts on and raises the empty ones, so these figures depend on its size.", "Densities of states are of both spins, and are converged to about 5%, except beside narrow peaks and in dips. Those at the Fermi level are averaged over about 0.1 eV, so beside a steep edge they take in its tail.", "The rest of the states lies in shells that aren't named, such as most elements' outer s, or in no orbital, as between the atoms. Most metals' empty p shells aren't projected on, so their neighbours' counts and shares take in part of that weight.", "The remaining notes are on the crystal's structure and ground state.", "r²SCAN+U can choose the wrong magnetic order, or give one to a crystal that really has none."], "caution": "The crystal's structure or ground state is in some doubt; see the notes after the results.", "values": {"filled_shells": {"Ni 3d": {"electrons_per_atom": 8.2, "centre_eV": -3.5, "lower_mark_eV": -6.1, "upper_mark_eV": -1.7}, "Rh 4d": {"electrons_per_atom": 7.1, "centre_eV": -3.2, "lower_mark_eV": -6.5, "upper_mark_eV": -0.5}, "O 2p": {"electrons_per_atom": 5.0, "centre_eV": -3.98, "lower_mark_eV": -6.4, "upper_mark_eV": -1.1}}, "states_at_the_fermi_level_per_eV_per_atom": 0.29, "mean_states_per_eV_per_atom_in_ranges_from_the_fermi_level": {"−1.5 to 0 eV": 0.62, "−0.3 to 0 eV": 0.37, "0 to 0.3 eV": 0.3, "0 to 1.5 eV": 0.12}, "shares_at_the_fermi_level_percent": {"Rh 4d": 48, "O 2p": 41, "Ni 3d": 7, "the rest": 3}, "states_at_the_fermi_level_per_eV_per_atom_of_its_element": {"Ni 3d": 0.22, "Rh 4d": 0.78, "O 2p": 0.22}}, "structure": {"cell": {"a": 5.179, "b": 8.845, "c": 5.07, "beta": 109.11}, "sites": [["Li", "4g", 0, 0.1666, 0], ["Ni", "2c", 0, 0, 0.5], ["Rh", "4h", 0, 0.339, 0.5], ["O", "4i", 0.2401, 0, 0.2763], ["O", "8j", 0.2321, 0.176, 0.7189]], "relaxed_in": "r²SCAN+U (U = 2.4 eV on Ni)", "starting_structure": "a calculated one from the Alexandria database"}, "ground_state": {"method": "r²SCAN+U", "program": "our DFT code", "energy_above_hull_meV_per_atom": 60, "magnetic_order": "ferrimagnetic", "kind_of_order_is_decided_in_this_method": false}, "notes_on_the_results": {"notes": ["Within 1.5 eV of the Fermi level the density of states, per eV and atom and averaged over about 0.1 eV, is highest (0.92) at −0.50 eV. It stays above half of that from −1.23 to −0.23 eV. Within 1.5 eV of the Fermi level it is lowest (0.000) at +1.30 eV.", "The remaining notes are on the crystal's structure and ground state.", "Against the structure on which the magnetic orders were first compared, the lowest one's relaxation shifts atoms by up to 0.09 Å.", "The electrons with a U may settle in several states, and this is the lowest that a search found in this cell.", "The crystal comes out as a metal with its U, which suits insulators: a U favours moments, and an order of charges or orbitals that would open a gap can be missed.", "The ground state leaves out spin–orbit coupling, which is strong on Rh, and can change or remove the moments, and with them the order and any gap."]}, "run_times": {"this_property": ["Our DFT code, r²SCAN+U single point with density of states (11 atoms, 8×8×8 k-mesh, 3,150-point k-mesh for the density of states, spin-polarised): 1.8 min on 16 vCPUs (Intel Xeon)."]}}